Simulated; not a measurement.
{"material": "amorphous Zr₈₀Hf₂₀ oxide", "family": "amorphous high-κ oxides", "design": {"base": "Zr", "second": "Hf", "second_percent": 20, "third": null, "third_percent": 0, "fourth": null, "fourth_percent": 0, "nitrogen": 0}, "nominal_atomic_percent": {"Hf": 6.67, "O": 66.67, "Zr": 26.67}, "method": "One cell of this glass, which learned potentials quenched from the melt and DFT then relaxed. One cell's values scatter about the glass's. Springs kept the hot anions from pairing. So fast a quench leaves more disorder than a real glass has, and the composition may really crystallise or unmix. VASP then calculated the cells in r²SCAN+rVV10 at one k-point, without spin. A cell counts as relaxed if no force is over 0.15 eV/Å. A learned potential proposes how the ions follow a strain or a field, and directions in which it slides are pinned. That can leave one cell's modulus a fifth too high. The moduli are Voigt's averages, an upper bound. Neighbours are counted within 1.32 times the cation's usual distance to its three nearest anions, and their means are over the cations. The mean bond length averages each kind of bond's median. The formation energy is from the elements' crystals and molecules, whose runs had their own cutoff and k-meshes, with no correction. The electrons' responses are plain r²SCAN's. The spectrum is of independent electrons on a finer mesh, with the empty bands raised by HSE06's shift. Tauc's line is fitted where α is 30,000 to 200,000 per cm, and no gap is given where it ends well below the cells' lowest transitions. The index is at 633 nm, from ε∞ in a finite field, with that spectrum's dispersion.", "check_against_measurements": {"summary": "Against measurements on dense films and bulk glasses of oxides and oxynitrides, this method's mean error, and its root-mean-square error in a change, were: density 1% low and 5% (45 cases); Young's modulus 18% low and 21% (29 cases); index 1% high and 3% (34 cases); dielectric constant κ 3% low and 37% (76 cases); Tauc gap 13% low and 23% (31 cases, and 1 with no value). Over amorphous materials of all sorts, they were 1% high and 2% for 50 bond lengths, and 1% high and 13% for 53 coordination numbers. No formation energy or thermal conductivity was compared.", "properties": {"density": {"bar": "met", "least_change_taken_as_resolved": "12%"}, "Young's modulus": {"bar": "missed, with an error in a change of 21% (23% among films), against a bar of 11% and 64% for predicting no change", "least_change_taken_as_resolved": "26%"}, "refractive index": {"bar": "missed, with an error in a change of 4.1% among films, against a bar of 3.5% and 19% for predicting no change", "least_change_taken_as_resolved": "7%"}, "dielectric constant κ": {"bar": "missed, with an error in a change of 37% (45% among films), against a bar of 15% and 90% for predicting no change", "least_change_taken_as_resolved": "57%"}, "Tauc gap": {"bar": "missed, with an error in a change of 23%, against a bar of 9% and 39% for predicting no change", "least_change_taken_as_resolved": "26%"}, "mean bond length": {"bar": "missed, with an error in a change of 2.7% among films, against a bar of 2% and 22% for predicting no change", "least_change_taken_as_resolved": "4%"}, "mean coordination number": {"bar": "missed, with an error in a change of 13% (15% among films), against a bar of 10% and 69% for predicting no change", "least_change_taken_as_resolved": "17%"}}}, "known_limit": "In the comparison with measurements, five of nine films with much La or Zr had a calculated κ of 1.6 to 1.8 times the measured one, though two of LaLuO₃ had a third too little. So a rise in κ that comes from adding either may not be real.", "atoms_in_the_cell": {"Hf": 7, "O": 68, "Zr": 27}, "density_g_per_cm3": 6.087, "youngs_modulus_gpa": 131.829, "mean_coordination": 6.235, "mean_bond_length_angstrom": 2.11, "formation_energy_ev_per_atom": -3.666, "bulk_modulus_gpa": 129.739, "shear_modulus_gpa": 49.536, "failures": [], "structure_from_the_learned_potential": {"cubic_cell_side_angstrom": 10.949, "positions_angstrom": {"Hf": [[5.538, 5.109, 8.404], [6.634, 7.219, 2.109], [3.392, 7.501, 7.746], [6.429, 10.893, 3.591], [7.041, 8.097, 9.206], [4.124, 10.276, 9.53], [6.061, 2.116, 7.198]], "O": [[0.344, 5.953, 9.553], [9.181, 3.282, 2.232], [3.614, 9.523, 7.6], [7.246, 5.21, 2.03], [0.107, 2.87, 4.516], [6.966, 9.301, 2.368], [7.255, 9.119, 7.258], [5.426, 4.836, 10.408], [5.181, 3.46, 2.648], [9.041, 3.849, 9.545], [0.033, 8.873, 3.557], [7.222, 0.94, 1.874], [10.206, 8.661, 6.519], [1.943, 10.742, 2.875], [5.638, 7.332, 3.91], [1.963, 10.16, 5.445], [3.608, 5.51, 7.864], [3.137, 2.637, 0.61], [9.417, 3.316, 6.896], [1.724, 6.739, 4.636], [1.897, 3.754, 8.983], [3.813, 8.126, 9.723], [7.942, 1.259, 6.699], [8.138, 4.088, 4.392], [10.321, 0.717, 2.935], [0.331, 5.183, 2.634], [4.657, 0.782, 3.042], [0.407, 3.289, 0.499], [8.588, 7.302, 2.933], [7.479, 6.831, 5.719], [2.518, 1.766, 5.892], [3.092, 4.874, 2.981], [4.955, 0.551, 7.834], [3.236, 4.381, 5.354], [2.936, 9.807, 0.584], [2.683, 0.683, 9.25], [10.289, 0.549, 5.595], [1.014, 4.432, 6.646], [9.944, 9.459, 1.132], [6.991, 7.282, 0.149], [0.65, 9.08, 9.477], [9.767, 5.935, 7.541], [9.485, 5.646, 0.766], [0.672, 0.488, 0.371], [5.558, 7.251, 7.846], [10.115, 5.584, 4.861], [7.025, 3.04, 0.494], [6.719, 4.145, 6.985], [4.684, 6.526, 1.64], [4.797, 0.656, 0.143], [2.883, 8.156, 2.628], [5.021, 1.859, 5.494], [4.632, 3.23, 8.129], [8.976, 0.992, 10.694], [3.966, 7.51, 5.774], [9.04, 8.442, 9.35], [2.332, 2.167, 3.163], [6.248, 9.873, 9.866], [7.364, 5.945, 8.984], [1.139, 7.512, 0.872], [1.457, 7.543, 7.238], [10.942, 2.173, 8.842], [2.665, 5.543, 0.247], [6.978, 1.903, 9.062], [5.321, 10.02, 5.153], [7.44, 1.634, 4.161], [9.442, 10.902, 8.361], [8.097, 9.966, 4.607]], "Zr": [[8.948, 1.967, 8.539], [2.844, 3.593, 7.2], [3.818, 0.052, 6.207], [9.266, 5.317, 2.969], [8.824, 10.17, 6.562], [9.054, 9.223, 2.949], [3.651, 6.729, 3.756], [1.638, 2.085, 10.087], [4.137, 4.408, 1.025], [3.301, 0.769, 1.637], [5.974, 8.095, 5.874], [3.868, 2.926, 4.106], [7.759, 4.974, 10.767], [9.185, 2.225, 5.129], [1.06, 9.404, 1.707], [0.951, 8.44, 5.389], [8.419, 5.233, 6.21], [10.118, 10.125, 10.107], [10.849, 4.305, 8.359], [6.741, 0.986, 10.857], [0.563, 5.418, 0.617], [1.03, 0.94, 4.378], [7.167, 3.0, 2.568], [10.705, 7.56, 8.402], [10.137, 1.794, 1.267], [1.074, 4.785, 4.561], [3.183, 7.543, 0.624]]}}, "structure_relaxed_by_dft": {"cubic_cell_side_angstrom": 10.941, "positions_angstrom": {"Hf": [[5.553, 5.11, 8.381], [6.639, 7.227, 2.109], [3.392, 7.49, 7.751], [6.411, 10.899, 3.594], [7.036, 8.089, 9.194], [4.125, 10.263, 9.522], [6.053, 2.099, 7.2]], "O": [[0.346, 5.949, 9.547], [9.18, 3.284, 2.24], [3.608, 9.508, 7.603], [7.243, 5.216, 2.033], [0.095, 2.849, 4.502], [6.943, 9.307, 2.366], [7.244, 9.114, 7.255], [5.443, 4.839, 10.382], [5.174, 3.47, 2.645], [9.033, 3.846, 9.539], [0.025, 8.864, 3.56], [7.236, 0.95, 1.887], [10.199, 8.646, 6.522], [1.946, 10.728, 2.884], [5.635, 7.333, 3.905], [1.955, 10.139, 5.447], [3.613, 5.496, 7.84], [3.145, 2.642, 0.606], [9.421, 3.311, 6.887], [1.726, 6.711, 4.634], [1.891, 3.765, 8.98], [3.818, 8.116, 9.72], [7.936, 1.255, 6.696], [8.126, 4.097, 4.387], [10.277, 0.676, 2.937], [0.333, 5.174, 2.629], [4.64, 0.806, 3.039], [0.402, 3.28, 0.506], [8.586, 7.321, 2.926], [7.461, 6.817, 5.727], [2.505, 1.761, 5.869], [3.078, 4.872, 2.965], [4.944, 0.543, 7.838], [3.241, 4.373, 5.333], [2.939, 9.788, 0.589], [2.689, 0.69, 9.252], [10.273, 0.541, 5.589], [1.013, 4.404, 6.627], [9.944, 9.453, 1.125], [6.988, 7.277, 0.144], [0.669, 9.073, 9.474], [9.773, 5.932, 7.529], [9.482, 5.649, 0.767], [0.68, 0.499, 0.38], [5.549, 7.246, 7.849], [10.111, 5.589, 4.856], [7.02, 3.044, 0.498], [6.732, 4.124, 6.987], [4.687, 6.526, 1.641], [4.793, 0.653, 0.149], [2.857, 8.142, 2.633], [5.003, 1.843, 5.501], [4.637, 3.229, 8.118], [8.968, 0.985, 10.681], [3.961, 7.498, 5.776], [9.036, 8.447, 9.351], [2.307, 2.174, 3.146], [6.24, 9.868, 9.853], [7.381, 5.953, 8.954], [1.135, 7.496, 0.87], [1.46, 7.527, 7.237], [10.939, 2.171, 8.833], [2.676, 5.537, 0.239], [6.971, 1.895, 9.057], [5.298, 10.014, 5.139], [7.4, 1.657, 4.172], [9.459, 10.899, 8.342], [8.069, 9.981, 4.609]], "Zr": [[8.942, 1.965, 8.531], [2.851, 3.613, 7.196], [3.801, 0.048, 6.204], [9.257, 5.339, 2.965], [8.822, 10.157, 6.559], [9.047, 9.264, 2.937], [3.652, 6.71, 3.76], [1.637, 2.093, 10.084], [4.151, 4.407, 1.012], [3.285, 0.768, 1.624], [5.963, 8.096, 5.867], [3.858, 2.901, 4.09], [7.762, 4.977, 10.756], [9.167, 2.217, 5.118], [1.062, 9.381, 1.724], [0.947, 8.409, 5.387], [8.417, 5.225, 6.208], [10.128, 10.125, 10.096], [10.844, 4.3, 8.341], [6.737, 0.984, 10.856], [0.577, 5.407, 0.62], [1.031, 0.929, 4.394], [7.162, 3.02, 2.576], [10.701, 7.551, 8.407], [10.116, 1.788, 1.28], [1.074, 4.762, 4.539], [3.181, 7.54, 0.629]]}}, "run_times": ["melt and quench on the learned potential PET-MAD-S 1.6, 6 runs (99 to 102 atoms): 3,690 to 4,218 s each on 4 vCPUs (Intel Xeon).", "r²SCAN+rVV10 relaxation in VASP, 6 runs (99 to 102 atoms): 274 to 794 s each on 16 vCPUs (AMD EPYC, Intel Xeon).", "r²SCAN response to a field in VASP, 4 runs (99 to 102 atoms): 1,577 to 2,587 s each on 16 vCPUs (AMD EPYC, Intel Xeon).", "r²SCAN+rVV10 force constants in VASP, 4 runs (99 to 102 atoms): 480 to 812 s each on 16 vCPUs (AMD EPYC, Intel Xeon).", "r²SCAN+rVV10 elastic constants in VASP, 6 runs (99 to 102 atoms): 748 to 1,606 s each on 16 vCPUs (AMD EPYC, Intel Xeon).", "HSE06 levels in VASP, 4 runs (99 to 102 atoms): 163 to 240 s each on 16 vCPUs (AMD EPYC, Intel Xeon).", "r²SCAN optical spectrum in VASP, 4 runs (99 to 102 atoms): 651 to 999 s each on 16 vCPUs (Intel Xeon)."]}